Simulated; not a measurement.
{"series": "recombinative desorption, as the crystal changes (reaction: Cl* + H* → HCl(g); face: (001)-2×1; cover of the other sites: none; site: the two atoms of one dimer; strain: strained by −1.5% in its plane)", "what_changes": "the crystal", "about": "These values are gathered from the members' own records, and the series may have further members that aren't given here. A pair of members is compared in the methods that have both. The methods disagree on it if two put it in opposite orders, each by more than any stated margin, and it's otherwise too close to tell if one is within that margin. Signs are counted likewise. A percentage is null where the mean size is within the margin. Agreement between methods doesn't show that they're right.", "quantities": [{"quantity": "the largest rise on the whole way from the reactants to the products, any desorption included, in eV", "methods_and_checks": ["Plane-wave PAW DFT on slabs in the DFT code, with no zero-point terms. A learned potential proposed the structures, r²SCAN+rVV10 converged them, and any other method is a single point on those. This sort of step missed our check against measurements. Against 6 measured barriers to the desorption of H₂ from Si, Ge and diamond, and of HCl and HBr from Ge, with zero-point terms added and the lowest of our mechanisms for each, r²SCAN+rVV10 was off by 0.33 eV on average (15% of their mean size), and too high in 4. On the same structures the error was 0.34 eV (15%) in HSE06-D3(BJ), 0.43 eV (19%) in rev-vdW-DF2, 0.49 eV (21%) in RPBE. Of 8 differences over 0.3 eV between those cases, r²SCAN+rVV10 had the right sign in 8, and was off by 0.63 eV (39%) on average. Most of the references rest on desorption peaks with an assumed prefactor, and are uncertain by about 15%. The largest misses, on diamond, are each for one mechanism. RPBE has no dispersion term, so can put a state that dispersion binds, as it does a large adsorbed molecule, far too high. The methods' agreement is therefore also counted without it."], "members": [{"member": "Ge, at the two atoms of one dimer (Ge–Cl and Ge–H)", "r²SCAN+rVV10": 1.93, "HSE06-D3(BJ)": 1.89, "rev-vdW-DF2": 1.56, "RPBE": 1.42}, {"member": "Si, at the two atoms of one dimer (Si–Cl and Si–H)", "note": "No saddle was found.", "r²SCAN+rVV10": 2.89, "HSE06-D3(BJ)": 2.82, "rev-vdW-DF2": 2.62, "RPBE": 2.27}], "agreement": {"margin": 0.03, "all methods but RPBE": {"on_each_member's_sign": {"agree": 2, "disagree": 0}, "on_each_pair's_order": {"agree": 1, "disagree": 0}}, "all methods": {"on_each_member's_sign": {"agree": 2, "disagree": 0}, "on_each_pair's_order": {"agree": 1, "disagree": 0}}, "HSE06-D3(BJ) against r²SCAN+rVV10": {"on_each_member's_sign": {"agree": 2, "disagree": 0}, "on_each_pair's_order": {"agree": 1, "disagree": 0}, "mean_difference": -0.055, "mean_absolute_difference_as_percent_of_the_mean_size": 2.3, "mean_absolute_difference_in_changes_between_members_as_percent_of_their_mean_size": 3.1}, "rev-vdW-DF2 against r²SCAN+rVV10": {"on_each_member's_sign": {"agree": 2, "disagree": 0}, "on_each_pair's_order": {"agree": 1, "disagree": 0}, "mean_difference": -0.32, "mean_absolute_difference_as_percent_of_the_mean_size": 13.3, "mean_absolute_difference_in_changes_between_members_as_percent_of_their_mean_size": 10.4}, "RPBE against r²SCAN+rVV10": {"on_each_member's_sign": {"agree": 2, "disagree": 0}, "on_each_pair's_order": {"agree": 1, "disagree": 0}, "mean_difference": -0.565, "mean_absolute_difference_as_percent_of_the_mean_size": 23.4, "mean_absolute_difference_in_changes_between_members_as_percent_of_their_mean_size": 11.5}}}, {"quantity": "the reaction energy, in eV", "methods_and_checks": ["Plane-wave PAW DFT on slabs in the DFT code, with no zero-point terms. A learned potential proposed the structures, r²SCAN+rVV10 converged them, and any other method is a single point on those. This sort of step missed our check against measurements. Against 6 measured barriers to the desorption of H₂ from Si, Ge and diamond, and of HCl and HBr from Ge, with zero-point terms added and the lowest of our mechanisms for each, r²SCAN+rVV10 was off by 0.33 eV on average (15% of their mean size), and too high in 4. On the same structures the error was 0.34 eV (15%) in HSE06-D3(BJ), 0.43 eV (19%) in rev-vdW-DF2, 0.49 eV (21%) in RPBE. Of 8 differences over 0.3 eV between those cases, r²SCAN+rVV10 had the right sign in 8, and was off by 0.63 eV (39%) on average. Most of the references rest on desorption peaks with an assumed prefactor, and are uncertain by about 15%. The largest misses, on diamond, are each for one mechanism. RPBE has no dispersion term, so can put a state that dispersion binds, as it does a large adsorbed molecule, far too high. The methods' agreement is therefore also counted without it."], "members": [{"member": "Ge, at the two atoms of one dimer (Ge–Cl and Ge–H)", "r²SCAN+rVV10": 1.93, "HSE06-D3(BJ)": 1.89, "rev-vdW-DF2": 1.56, "RPBE": 1.25}, {"member": "Si, at the two atoms of one dimer (Si–Cl and Si–H)", "r²SCAN+rVV10": 2.89, "HSE06-D3(BJ)": 2.82, "rev-vdW-DF2": 2.62, "RPBE": 2.27}], "agreement": {"margin": 0.03, "all methods but RPBE": {"on_each_member's_sign": {"agree": 2, "disagree": 0}, "on_each_pair's_order": {"agree": 1, "disagree": 0}}, "all methods": {"on_each_member's_sign": {"agree": 2, "disagree": 0}, "on_each_pair's_order": {"agree": 1, "disagree": 0}}, "HSE06-D3(BJ) against r²SCAN+rVV10": {"on_each_member's_sign": {"agree": 2, "disagree": 0}, "on_each_pair's_order": {"agree": 1, "disagree": 0}, "mean_difference": -0.055, "mean_absolute_difference_as_percent_of_the_mean_size": 2.3, "mean_absolute_difference_in_changes_between_members_as_percent_of_their_mean_size": 3.1}, "rev-vdW-DF2 against r²SCAN+rVV10": {"on_each_member's_sign": {"agree": 2, "disagree": 0}, "on_each_pair's_order": {"agree": 1, "disagree": 0}, "mean_difference": -0.32, "mean_absolute_difference_as_percent_of_the_mean_size": 13.3, "mean_absolute_difference_in_changes_between_members_as_percent_of_their_mean_size": 10.4}, "RPBE against r²SCAN+rVV10": {"on_each_member's_sign": {"agree": 2, "disagree": 0}, "on_each_pair's_order": {"agree": 1, "disagree": 0}, "mean_difference": -0.65, "mean_absolute_difference_as_percent_of_the_mean_size": 27.0, "mean_absolute_difference_in_changes_between_members_as_percent_of_their_mean_size": 6.2}}}]}